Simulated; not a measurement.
{"series": "Crystals of Lu with 3 ligands bound by 5 C", "what_changes": "the ligands, or the crystal's form", "about": "These values are gathered from the members' own records, and the series may have further members that aren't given here. A pair of members is compared in the methods that have both. The methods disagree on it if two put it in opposite orders, each by more than any stated margin, and it's otherwise too close to tell if one is within that margin. Signs are counted likewise. A percentage is null where the mean size is within the margin. Agreement between methods doesn't show that they're right.", "quantities": [{"quantity": "the static energy of sublimation, in kJ/mol", "methods_and_checks": ["Plane-wave PAW DFT in VASP 6.6.1, at 520 eV, without spin–orbit coupling. rev-vdW-DF2 relaxed the crystal, with its cell and in its starting symmetry unless a mode at Γ proved clearly unstable, and the free molecule. r²SCAN-D4, r²SCAN+rVV10 and, in all but the dearest crystals, PBE0-D4 are single points on those structures. The compound is taken to stay this crystal and to evaporate whole: melting, other crystal forms, the loss of a ligand and decomposition weren't calculated, so a value doesn't show that it can be sublimed. In a check against measurements, rev-vdW-DF2 met our marks for enthalpies and temperatures, but missed our mark for changes between like compounds. They're mostly halides, carbonyls, cyclopentadienyls and β-diketonates, with no amide or alkoxide. Some vibrations, single points and gases' shapes were redone after its first scores. On 69 measured crystals the enthalpy's mean error was 13% in rev-vdW-DF2, 13% in r²SCAN-D4, 19% in r²SCAN+rVV10 and 11% in PBE0-D4, with biases of +8%, +3%, +17% and +3%. Part of that is the measurements', as two of one compound differ by 13% on average, in the 39 that have several. In rev-vdW-DF2 the change between 92 like pairs was off by 14 kJ/mol (81% of its mean size), with the right sign in 40 of the 53 changes of 10 kJ/mol or more. On 29, the kelvins at which a measured pressure is reached were off by 8%, 12%, 8% and 12%, in that order of methods, and the pressures by a mean 1.0, 1.6, 1.0 and 1.7 powers of ten. For the 16 metal-organics, hypothetical packings included, log10 of the calculated pressure over the measured one averaged +1.2, +1.9, +0.1 and +2.4, and 9 M(acac)3's entropies of sublimation were 12 to 20% too high, which r²SCAN+rVV10's high enthalpies offset. Hypothetical packings were off by 24% in 25 enthalpies and 15% in 6 temperatures, in rev-vdW-DF2. The worst temperature, ZrBr4's, was off by -44%."], "members": [{"member": "Lu(C5H5)3 (C5H5 is c1cc[cH-]c1) in P2_12_12_1, hypothetical, packed as its analogue in COD 4107225", "rev-vdW-DF2": 120.9, "r²SCAN-D4": 106.7, "r²SCAN+rVV10": 126.7, "PBE0-D4": 101.9}, {"member": "Lu(C5HMe4)3 (C5HMe4 is Cc1c(C)c(C)[cH-]c1C) in R-3, COD 4076178", "rev-vdW-DF2": 152.9, "r²SCAN-D4": 132.7, "r²SCAN+rVV10": 160.0, "PBE0-D4": 121.3}, {"member": "Lu(C5H4SiMe3)3 (C5H4SiMe3 is C[Si](C)(C)c1cc[cH-]c1) in Pbca, COD 4080715", "rev-vdW-DF2": 153.0, "r²SCAN-D4": 128.7, "r²SCAN+rVV10": 151.3, "PBE0-D4": 128.1}], "agreement": {"margin": 2.0, "all methods": {"on_each_member's_sign": {"agree": 3, "disagree": 0}, "on_each_pair's_order": {"agree": 2, "disagree": 1}}, "r²SCAN-D4 against rev-vdW-DF2": {"on_each_member's_sign": {"agree": 3, "disagree": 0}, "on_each_pair's_order": {"agree": 2, "disagree": 0, "too_close_to_tell": 1}, "mean_difference": -19.6, "mean_absolute_difference_as_percent_of_the_mean_size": 13.8, "mean_absolute_difference_in_changes_between_members_as_percent_of_their_mean_size": 31.5}, "r²SCAN+rVV10 against rev-vdW-DF2": {"on_each_member's_sign": {"agree": 3, "disagree": 0}, "on_each_pair's_order": {"agree": 2, "disagree": 0, "too_close_to_tell": 1}, "mean_difference": 3.73, "mean_absolute_difference_as_percent_of_the_mean_size": 3.4, "mean_absolute_difference_in_changes_between_members_as_percent_of_their_mean_size": 27.4}, "PBE0-D4 against rev-vdW-DF2": {"on_each_member's_sign": {"agree": 3, "disagree": 0}, "on_each_pair's_order": {"agree": 2, "disagree": 0, "too_close_to_tell": 1}, "mean_difference": -25.2, "mean_absolute_difference_as_percent_of_the_mean_size": 17.7, "mean_absolute_difference_in_changes_between_members_as_percent_of_their_mean_size": 39.3}}}, {"quantity": "the temperature at which the crystal's vapour pressure is 133 Pa, in K", "methods_and_checks": ["Plane-wave PAW DFT in VASP 6.6.1, at 520 eV, without spin–orbit coupling. rev-vdW-DF2 relaxed the crystal, with its cell and in its starting symmetry unless a mode at Γ proved clearly unstable, and the free molecule. r²SCAN-D4, r²SCAN+rVV10 and, in all but the dearest crystals, PBE0-D4 are single points on those structures. The compound is taken to stay this crystal and to evaporate whole: melting, other crystal forms, the loss of a ligand and decomposition weren't calculated, so a value doesn't show that it can be sublimed. Every method shares rev-vdW-DF2's harmonic vibrations. The crystal has no thermal expansion or disorder, which overstates the entropy of sublimation and the pressure. The gas is ideal, with one conformer and any mirror image. Above its melting point the real pressure is the liquid's, which is lower. In a check against measurements, rev-vdW-DF2 met our marks for enthalpies and temperatures, but missed our mark for changes between like compounds. They're mostly halides, carbonyls, cyclopentadienyls and β-diketonates, with no amide or alkoxide. Some vibrations, single points and gases' shapes were redone after its first scores. On 69 measured crystals the enthalpy's mean error was 13% in rev-vdW-DF2, 13% in r²SCAN-D4, 19% in r²SCAN+rVV10 and 11% in PBE0-D4, with biases of +8%, +3%, +17% and +3%. Part of that is the measurements', as two of one compound differ by 13% on average, in the 39 that have several. In rev-vdW-DF2 the change between 92 like pairs was off by 14 kJ/mol (81% of its mean size), with the right sign in 40 of the 53 changes of 10 kJ/mol or more. On 29, the kelvins at which a measured pressure is reached were off by 8%, 12%, 8% and 12%, in that order of methods, and the pressures by a mean 1.0, 1.6, 1.0 and 1.7 powers of ten. For the 16 metal-organics, hypothetical packings included, log10 of the calculated pressure over the measured one averaged +1.2, +1.9, +0.1 and +2.4, and 9 M(acac)3's entropies of sublimation were 12 to 20% too high, which r²SCAN+rVV10's high enthalpies offset. Hypothetical packings were off by 24% in 25 enthalpies and 15% in 6 temperatures, in rev-vdW-DF2. The worst temperature, ZrBr4's, was off by -44%."], "members": [{"member": "Lu(C5H5)3 (C5H5 is c1cc[cH-]c1) in P2_12_12_1, hypothetical, packed as its analogue in COD 4107225", "rev-vdW-DF2": 448.0, "r²SCAN-D4": 392.0, "r²SCAN+rVV10": 471.0, "PBE0-D4": 373.0}, {"member": "Lu(C5HMe4)3 (C5HMe4 is Cc1c(C)c(C)[cH-]c1C) in R-3, COD 4076178", "rev-vdW-DF2": 509.0, "r²SCAN-D4": 438.0, "r²SCAN+rVV10": 534.0, "PBE0-D4": 398.0}], "agreement": {"margin": 5.0, "all methods": {"on_each_member's_sign": {"agree": 2, "disagree": 0}, "on_each_pair's_order": {"agree": 1, "disagree": 0}}, "r²SCAN-D4 against rev-vdW-DF2": {"on_each_member's_sign": {"agree": 2, "disagree": 0}, "on_each_pair's_order": {"agree": 1, "disagree": 0}, "mean_difference": -63.5, "mean_absolute_difference_as_percent_of_the_mean_size": 13.3, "mean_absolute_difference_in_changes_between_members_as_percent_of_their_mean_size": 24.6}, "r²SCAN+rVV10 against rev-vdW-DF2": {"on_each_member's_sign": {"agree": 2, "disagree": 0}, "on_each_pair's_order": {"agree": 1, "disagree": 0}, "mean_difference": 24.0, "mean_absolute_difference_as_percent_of_the_mean_size": 5.0, "mean_absolute_difference_in_changes_between_members_as_percent_of_their_mean_size": 3.3}, "PBE0-D4 against rev-vdW-DF2": {"on_each_member's_sign": {"agree": 2, "disagree": 0}, "on_each_pair's_order": {"agree": 1, "disagree": 0}, "mean_difference": -93.0, "mean_absolute_difference_as_percent_of_the_mean_size": 19.4, "mean_absolute_difference_in_changes_between_members_as_percent_of_their_mean_size": 59.0}}}]}